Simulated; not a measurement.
{"material": "AlN with Gd on 8.33% of the cation sites, as a (0001) film at -3% biaxial strain", "wanted": "its permittivity, stiffness and piezoelectric constants", "series": ["AlN with 4 X on cation sites, in a cell of 48 formula units, as a film at -3% strain: the element X changes", "AlN with 4 Gd on cation sites, in a cell of 48 formula units, as a film: the strain changes", "AlN with n Gd on cation sites, in a cell of 48 formula units, as a film at -3% strain: the number n changes"], "method": "Plane-wave PAW DFT in our DFT code, at 0 K, in a neutral periodic cell of 48 formula units, Al44Gd4N48, with a smooth cutoff centred at 570 eV (510 in HSE06). Structures were searched with the learned potential PET-MAD, and relaxed on the forces of r²SCAN+rVV10. The cations are in one fixed quasi-random arrangement. The film is a bulk cell with no surfaces, whose plane is held at this strain from the same composition's stress-free wurtzite phase (positive is tensile). Its height is free. The 4f shell of Gd is held in the core. Values in r²SCAN, PBEsol and LDA are each relaxed again in that functional, on its own lattice. Gaps are between the last filled and the first empty level on four k-points that include Γ, after a search for lower electronic states, and HSE06's are on the r²SCAN+rVV10 structures. Optical permittivities and Born charges are by perturbation theory, on k-points that our DFT code refines. The ions' harmonic response, the stiffness and the Berry phases are by finite differences on the k-point (¼, ¼, ¼).", "definitions": "Permittivities are relative and at fixed strain, stiffnesses are at fixed field, and piezoelectric constants are the proper ones. All are those of one domain, with no part from moving walls, hopping defects or a change of phase. Axis 3 is c, from a cation to the anion that it bonds along c, and the tensors are averaged about it. d33f = e33/C33 and e31f = e31 − e33·C13/C33 are a clamped film's, kt² = e33²/(e33² + ε₀·ε33·C33), and the sound speed is the longitudinal one at open circuit. Stiffnesses are the slopes of the stress in the strained state, and C13 is that of σ3. The effective polar frequency is that at which one vibration with all the Born charges' strength would give the ions' part of the permittivity. The shifts are means along axis 3, for a field or a strain along it, and linearity is tested only there. Coordinations are Hoppe's effective ones.", "known_errors": ["Mean errors of r²SCAN+rVV10 against measurements at room temperature, with marks that were set beforehand: undoped wurtzites' stiffness, 5% on 15 values (mark 10%); undoped wurtzites' piezoelectric constants, 17% on 6 values (mark 20%); undoped wurtzites' static permittivity, 8% on 5 values (mark 15%); AlScN's stiffness, 5% on 14 values (mark 10%) and 8% on 6 changes with doping (mark 50%); AlScN's piezoelectric constants e, 10% on 11 values (mark 20%) and 22% on 2 changes with doping (mark 50%); AlScN's piezoelectric constants d, 13% on 7 values (mark 30%); d33 in wurtzite alloys other than AlScN, 57% on 4 values (mark 30%), which misses; their gain in d33, 37% on 6 changes with doping (mark 50%); AlN alloys' coupling, 36% on 7 values (mark 30%) and 65% on 2 changes with doping (mark 50%), which misses; AlN alloys' sound speed, 6% on 5 values (mark 7%) and 20% on 3 changes with doping (mark 50%); AlN alloys' static permittivity, 19% on 8 values (mark 20%); wurtzites' optical permittivity, 12% on 11 values (mark 10%) and 37% on 5 changes with doping (mark 50%), which misses.", "For AlN and its alloys alone, the sizes were off by these amounts: static permittivity −35 to +15% (9 values); constants e −13 to +24% (14 values); constants d −22 to +28% (9 values); coupling −4 to +94% (7 values); stiffness −16 to +14% (19 values); optical permittivity −6 to −3% (3 values).", "Most alloys' measured values are films' or resonators', and laboratories differ by up to about half, so that error may not all be the method's. Strained films, GaN's piezoelectric constants and hosts other than AlN, GaN and ZnO weren't checked against measurements.", "Against denser k-meshes, in three alloys, the semilocal permittivities, stiffnesses and e33 moved by 0.2% at most, and the shears' e by under 2%.", "In 8 polar cells VASP, along our DFT code's patterns of shifts, differed on average by 12.6% in the ions' part of ε33, 1.2% in e33 and 0.3% in C33.", "In 12 nitride alloys, the standard deviation between two or three quasi-random arrangements was 0 to 8% in e33, 1 to 12% in d33f and 0 to 5% in ε33."], "phases": {"wurtzite": {"static_permittivity_33": {"r²SCAN+rVV10": 9.73, "r²SCAN": 9.76, "PBEsol": 10.34, "LDA": 10.1}, "static_permittivity_11": {"r²SCAN+rVV10": 8.25, "r²SCAN": 8.25, "PBEsol": 8.79, "LDA": 8.63}, "optical_permittivity_33": {"r²SCAN+rVV10": 4.71, "r²SCAN": 4.69, "PBEsol": 5.14, "LDA": 5.05}, "optical_permittivity_11": {"r²SCAN+rVV10": 4.49, "r²SCAN": 4.47, "PBEsol": 4.89, "LDA": 4.82}, "e33_C_per_m2": {"r²SCAN+rVV10": 1.04, "r²SCAN": 1.0, "PBEsol": 1.09, "LDA": 1.16}, "e31_C_per_m2": {"r²SCAN+rVV10": -0.75, "r²SCAN": -0.74, "PBEsol": -0.77, "LDA": -0.79}, "e15_C_per_m2": {"r²SCAN+rVV10": -0.59, "r²SCAN": -0.57, "PBEsol": -0.61, "LDA": -0.63}, "d33f_pm_per_V": {"r²SCAN+rVV10": 2.58, "r²SCAN": 2.49, "PBEsol": 2.91, "LDA": 2.93}, "e31f_C_per_m2": {"r²SCAN+rVV10": -1.07, "r²SCAN": -1.04, "PBEsol": -1.12, "LDA": -1.17}, "thickness_coupling_kt2_percent": {"r²SCAN+rVV10": 3.0, "r²SCAN": 2.8, "PBEsol": 3.4, "LDA": 3.7}, "C33_GPa": {"r²SCAN+rVV10": 403, "r²SCAN": 401, "PBEsol": 376, "LDA": 394}, "C11_GPa": {"r²SCAN+rVV10": 396, "r²SCAN": 396, "PBEsol": 368, "LDA": 384}, "C12_GPa": {"r²SCAN+rVV10": 176, "r²SCAN": 174, "PBEsol": 169, "LDA": 178}, "C13_GPa": {"r²SCAN+rVV10": 124, "r²SCAN": 121, "PBEsol": 122, "LDA": 129}, "C44_GPa": {"r²SCAN+rVV10": 90, "r²SCAN": 91, "PBEsol": 81, "LDA": 84}, "sound_speed_along_c_km_per_s": {"r²SCAN+rVV10": 10.08, "r²SCAN": 10.06, "PBEsol": 9.78, "LDA": 9.91}, "gap_eV": {"r²SCAN+rVV10": 4.25, "r²SCAN": 4.27, "PBEsol": 3.56, "LDA": 3.77, "HSE06": 5.02}, "lattice_constants_A": {"r²SCAN+rVV10": [3.074, 5.136], "r²SCAN": [3.077, 5.142], "PBEsol": [3.081, 5.146], "LDA": [3.057, 5.106]}, "what_explains_them_in_r²SCAN+rVV10": {"c_over_a": 1.671, "mean_u": 0.3745, "least_and_most_buckling_of_a_column_A": [0.47, 0.72], "volume_per_cation_site_A3": 21.01, "density_g_per_cm3": 4.098, "by_element": {"Al": {"coordination": 4.0, "bond_A": 1.874, "bader_charge_e": 2.5, "born_charge_11_33_e": [2.56, 2.69], "shift_against_N_pm_per_MV_per_cm": 0.2, "shift_against_N_pm_per_percent_of_strain": 0.62}, "Gd": {"coordination": 4.0, "bond_A": 2.187, "bader_charge_e": 1.84, "born_charge_11_33_e": [3.23, 3.31], "shift_against_N_pm_per_MV_per_cm": 0.26, "shift_against_N_pm_per_percent_of_strain": 2.61}, "N": {"coordination": 3.8, "bond_A": 1.88, "bader_charge_e": -2.44, "born_charge_11_33_e": [-2.61, -2.74]}}, "mean_stress_in_the_plane_GPa": -13.8, "effective_polar_frequency_11_33_per_cm": [668, 608], "ions'_part_of_the_permittivity_33": {"linear": 5.01, "between fields of ±1 MV/cm": 5.01}, "with_the_ions_clamped": {"e33_C_per_m2": -0.64, "C33_GPa": 492}, "ions'_part_of_e33_C_per_m2": {"linear": 1.68, "between strains of ±0.5%": 1.68}}}}, "changes": {"from": "AlN with Gd on 8.33% of the cation sites, as a (0001) film at 0% biaxial strain", "the wurtzite phase's static permittivity along c": {"r²SCAN+rVV10": -0.57, "r²SCAN": -0.57, "PBEsol": -0.66, "LDA": -0.63, "methods_agree_on_the_sign": "yes"}, "the wurtzite phase's e33, in C/m²": {"r²SCAN+rVV10": -0.57, "r²SCAN": -0.56, "PBEsol": -0.62, "LDA": -0.61, "methods_agree_on_the_sign": "yes"}, "the wurtzite phase's d33 with its plane clamped, in pm/V": {"r²SCAN+rVV10": -2.24, "r²SCAN": -2.2, "PBEsol": -2.65, "LDA": -2.59, "methods_agree_on_the_sign": "yes"}, "the wurtzite phase's thickness coupling kt², in %": {"r²SCAN+rVV10": -4.9, "r²SCAN": -4.6, "PBEsol": -5.5, "LDA": -5.6, "methods_agree_on_the_sign": "yes"}, "the wurtzite phase's C33, in GPa": {"r²SCAN+rVV10": 69, "r²SCAN": 67, "PBEsol": 69, "LDA": 73, "methods_agree_on_the_sign": "yes"}}, "r²SCAN+rVV10_structure_of_the_wurtzite_phase": {"cell_A": [[9.221, 0.0, 0.0], [0.0, 10.647, 0.0], [0.0, 0.0, 10.271]], "fractional_positions": {"Al": "0.9979 0.0028 0.9998; 0.1642 0.2511 0.9987; 0.0018 0.1679 0.2491; 0.1585 0.4160 0.2457; 0.9939 0.9987 0.4983; 0.1583 0.2521 0.4974; 0.9992 0.1666 0.7480; 0.1608 0.4172 0.7563; 0.9971 0.5012 0.9995; 0.1632 0.7500 0.0015; 0.0028 0.6680 0.2482; 0.1609 0.9171 0.2435; 0.9924 0.4983 0.5003; 0.1587 0.7543 0.4975; 0.0021 0.6646 0.7497; 0.1596 0.9144 0.7584; 0.3317 0.0007 0.9990; 0.5005 0.2461 0.0098; 0.3288 0.1725 0.2447; 0.5070 0.4091 0.2428; 0.5082 0.2454 0.4888; 0.3292 0.1601 0.7549; 0.3287 0.5037 0.0120; 0.4966 0.7521 0.9936; 0.3279 0.6784 0.2467; 0.5001 0.9216 0.2401; 0.5055 0.7544 0.5096; 0.3265 0.6724 0.7558; 0.5015 0.9160 0.7588; 0.6689 0.0016 0.9980; 0.8330 0.2498 0.9981; 0.6712 0.1632 0.2487; 0.8375 0.4110 0.2507; 0.6761 0.9949 0.4963; 0.8333 0.2478 0.4978; 0.6675 0.1566 0.7440; 0.8396 0.4146 0.7507; 0.6708 0.4994 0.0049; 0.8374 0.7534 0.9937; 0.8401 0.9216 0.2470; 0.6787 0.4959 0.5062; 0.8378 0.7501 0.5099; 0.6714 0.6691 0.7482; 0.8362 0.9172 0.7501", "Gd": "0.3372 0.0013 0.5002; 0.5015 0.4045 0.7616; 0.3326 0.5012 0.4875; 0.6651 0.6739 0.2580", "N": "0.0009 0.0065 0.1833; 0.1637 0.2525 0.1816; 0.9977 0.1628 0.4367; 0.1365 0.4076 0.4249; 0.0004 0.0012 0.6858; 0.1674 0.2504 0.6874; 0.9994 0.1677 0.9336; 0.1650 0.4179 0.9428; 0.9964 0.5026 0.1841; 0.1628 0.7510 0.1841; 0.9972 0.6632 0.4371; 0.1425 0.9113 0.4248; 0.0005 0.4986 0.6867; 0.1630 0.7534 0.6854; 0.0009 0.6655 0.9340; 0.1624 0.9163 0.9434; 0.3293 0.0047 0.1901; 0.5025 0.2415 0.1903; 0.3295 0.1944 0.4242; 0.5316 0.4067 0.4285; 0.3287 0.9928 0.7171; 0.4960 0.2166 0.6692; 0.3334 0.1703 0.9401; 0.4965 0.4169 0.9752; 0.3324 0.5034 0.2040; 0.4775 0.7634 0.1707; 0.3352 0.6995 0.4295; 0.5287 0.9053 0.4212; 0.3148 0.5100 0.7020; 0.4973 0.7509 0.6956; 0.3293 0.6675 0.9401; 0.5022 0.9199 0.9408; 0.6711 0.9998 0.1823; 0.8359 0.2470 0.1851; 0.6731 0.1589 0.4335; 0.8349 0.4126 0.4363; 0.6682 0.9915 0.6842; 0.8310 0.2481 0.6855; 0.6646 0.1688 0.9326; 0.8334 0.4154 0.9353; 0.6743 0.4833 0.1832; 0.8559 0.7632 0.1748; 0.6693 0.6643 0.4734; 0.8361 0.9109 0.4348; 0.6869 0.5057 0.6873; 0.8397 0.7527 0.6937; 0.6671 0.6667 0.9394; 0.8338 0.9203 0.9337"}}, "run_times": ["one phase's search with PET-MAD, and its r²SCAN+rVV10 relaxations in our DFT code (96 atoms): 149 s on 4 vCPUs (AMD EPYC).", "one phase's search with PET-MAD, and its r²SCAN+rVV10 relaxations in our DFT code (96 atoms): 120 s on 8 vCPUs (AMD EPYC).", "one phase's r²SCAN+rVV10 relaxations in our DFT code as a clamped film, with starts and steps from PET-MAD (96 atoms): 125 s on 8 vCPUs (AMD EPYC).", "r²SCAN+rVV10 relaxations and responses to fields and strains, for 1 phase, in our DFT code (96 atoms): 581 s on 16 vCPUs (AMD EPYC).", "the phases relaxed again in r²SCAN, in our DFT code, with steps from PET-MAD (96 atoms): 56 s on 8 vCPUs (AMD EPYC).", "r²SCAN relaxations and responses to fields and strains, for 1 phase, in our DFT code (96 atoms): 309 s on 16 vCPUs (AMD EPYC).", "the phases relaxed again in PBEsol, in our DFT code, with steps from PET-MAD (96 atoms): 60 s on 8 vCPUs (AMD EPYC).", "PBEsol relaxations and responses to fields and strains, for 1 phase, in our DFT code (96 atoms): 251 s on 16 vCPUs (AMD EPYC).", "the phases relaxed again in LDA, in our DFT code, with steps from PET-MAD (96 atoms): 43 s on 8 vCPUs (AMD EPYC).", "LDA relaxations and responses to fields and strains, for 1 phase, in our DFT code (96 atoms): 164 s on 16 vCPUs (AMD EPYC).", "HSE06 single points in our DFT code, with a search for lower electronic states (96 atoms): 10 s on one H200."]}